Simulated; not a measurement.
{"material": "amorphous GeO₂", "defect": "Ru in place of Ge", "method": "These results are calculated by density functional theory, in the hybrid HSE06 unless a key names another functional. The film is modelled by 6 periodic cells, with no surface, which were chosen from 11 for a low energy and a wide gap. First the learned potential PET-MAD-S 1.6 quenched them from the melt at about 60 K/ps, with springs to keep hot anions from pairing. r²SCAN then aged each by keeping whichever of over 100 local disturbances lowered it, and r²SCAN+rVV10 relaxed it to zero stress. Plain r²SCAN then relaxed its atoms once more. Each site is a random Ge atom of a cell. The film only relaxes about the defect, and isn't melted or annealed with it, so an impurity that was there during growth may be bonded otherwise. Our plane-wave PAW DFT code relaxed each charge at fixed volume and spin, first in r²SCAN (500 eV) from distorted starts and from the neighbouring charges' structures, and then in HSE06 (450 eV) from the best of those, at the k-point (¼, ¼, ¼), with Γ too for the band edges. Spin–orbit coupling and zero-point motion are left out. Charged cells have Kumagai and Oba's correction, and vertical levels that of Gake et al., both in our own code, with the film's dielectric constants from perturbation theory in r²SCAN, at Γ in one to three of its cells.", "known_error": "In our tests, mostly on vacancies, H and main-group guests in oxides and nitrides, a site's thermodynamic level in HSE06 moved by 0.05 eV in VASP at the same structures (root mean square), by 0.2 in a cell four times as large, and by 0.2 with 60% more starts, which moved a mean of six sites by 0.1. Most hardly moved, and a few by 1 eV or more. Those starts moved HSE06's vertical levels by 0.4 eV, and formation energies in both HSE06 and r²SCAN by 0.2, apart from two sites in Si₃N₄. Where we compared them, HSE06's gaps of such cells lay from about 1.5 eV under measured ones (SiO₂ and AlN) to about 1 over (Nb₂O₅), so whether a level near an edge is in a real film's gap isn't settled.", "check_against_measurements": "In HSE06, eleven vertical levels in amorphous oxides were 0.9 eV from measured absorption, photoemission and detrapping energies (root mean square), which misses our bar of 0.6, though an absorption also has the attraction that these leave out. The error in a change was 1.2 eV, against 2.1 for predicting none. HSE06's thermodynamic levels in two silicate glasses failed against redox potentials in melts: under 80% of pairs were in order, and changes were worse than predicting none. A melt compensates each charge and these cells don't, and the errors follow the defect's charge, by about 1 eV for each unit.", "definitions": "A level is the Fermi level at which two relaxed charges are equal in energy, whatever barrier lies between them. A vertical level keeps the atoms of its first charge, and has no attraction between electron and hole. Each method's edges are its own highest filled and lowest empty levels of the same cell with nothing added. They can be tail states, and they and the film's own traps can lie on the miscoordinated atoms that a fast quench leaves. U is the level at which a charge gains an electron less that at which it loses one. It is given only at sites where every carrier is on or beside the defect, and the spin on the Ru changes in both steps with no bond between anions made or broken, so its mean needn't be the difference of the mean levels. A carrier counts as spread if under about half of it lies in a sphere of 15 atoms' volume. So small a cell can't hold a shallow, hydrogen-like state. A state with no unpaired electron is spin-restricted. Each method has its own state of each charge, which is the lowest that it found, except that one with a spread carrier has to be 0.7 eV lower to count, and one with a carrier trapped elsewhere 0.5 eV. Charges that weren't tried can be lower, as the film itself can trap further carriers. A bond is any contact within 0.45 Å of the covalent radii's sum that no third atom bridges at over 80°. Formation energies have the Fermi level at the method's own valence edge, and exchange atoms with hcp Ru and Ge. They leave out what the glass itself gained, where undoing the defect shows a gain. If the Ru held all the change, its formal valence would be the charge plus 4.", "charges_tried": ["+2", "+1", "0", "−1", "−2"], "sites": 6, "levels": [{"charges": "+2/+1", "above_valence_edge_in_hse06_ev": {"mean": 0.84, "standard_deviation": 0.17, "sites": 6}, "below_conduction_edge_in_hse06_ev": {"mean": 4.38, "standard_deviation": 0.13, "sites": 6}, "above_valence_edge_by_site_in_hse06_ev": [0.92, 1.04, 0.77, 0.56, 0.95, 0.8], "above_valence_edge_in_r2scan_ev": {"mean": 0.31, "standard_deviation": 0.16, "sites": 6}}, {"charges": "+1/0", "above_valence_edge_in_hse06_ev": {"mean": 2.32, "standard_deviation": 0.17, "sites": 6}, "below_conduction_edge_in_hse06_ev": {"mean": 2.9, "standard_deviation": 0.2, "sites": 6}, "above_valence_edge_by_site_in_hse06_ev": [2.28, 2.35, 2.33, 2.09, 2.62, 2.26], "above_valence_edge_in_r2scan_ev": {"mean": 1.65, "standard_deviation": 0.21, "sites": 6}}, {"charges": "0/−1", "above_valence_edge_in_hse06_ev": {"mean": 3.99, "standard_deviation": 0.43, "sites": 6}, "below_conduction_edge_in_hse06_ev": {"mean": 1.24, "standard_deviation": 0.44, "sites": 6}, "above_valence_edge_by_site_in_hse06_ev": [3.77, 4.19, 4.43, 3.4, 4.44, 3.68], "above_valence_edge_in_r2scan_ev": {"mean": 3.23, "standard_deviation": 0.42, "sites": 6}}, {"charges": "−1/−2", "above_valence_edge_in_hse06_ev": {"mean": 5.69, "standard_deviation": 0.23, "sites": 6}, "below_conduction_edge_in_hse06_ev": {"mean": -0.46, "standard_deviation": 0.3, "sites": 6}, "above_valence_edge_by_site_in_hse06_ev": [5.34, 5.84, 5.66, 6.02, 5.63, 5.64], "above_valence_edge_in_r2scan_ev": {"mean": 4.52, "standard_deviation": 0.21, "sites": 6}, "notes_on_hse06": ["At 5 of the 6 sites it lies above the conduction edge, so charge −2 is at best metastable."]}], "vertical_levels": [{"from_charge": "+2", "to_charge": "+1", "above_valence_edge_in_hse06_ev": {"mean": 1.99, "standard_deviation": 0.28, "sites": 6}, "below_conduction_edge_in_hse06_ev": {"mean": 3.24, "standard_deviation": 0.25, "sites": 6}, "above_valence_edge_by_site_in_hse06_ev": [1.91, 2.49, 2.04, 1.71, 2.0, 1.79]}, {"from_charge": "+1", "to_charge": "+2", "above_valence_edge_in_hse06_ev": {"mean": -0.26, "standard_deviation": 0.31, "sites": 6}, "below_conduction_edge_in_hse06_ev": {"mean": 5.49, "standard_deviation": 0.25, "sites": 6}, "above_valence_edge_by_site_in_hse06_ev": [-0.08, 0.04, -0.74, -0.55, -0.06, -0.2], "notes_on_hse06": ["At 5 of the 6 sites it lies within the valence band."]}, {"from_charge": "+1", "to_charge": "0", "above_valence_edge_in_hse06_ev": {"mean": 3.47, "standard_deviation": 0.19, "sites": 6}, "below_conduction_edge_in_hse06_ev": {"mean": 1.75, "standard_deviation": 0.11, "sites": 6}, "above_valence_edge_by_site_in_hse06_ev": [3.67, 3.7, 3.32, 3.29, 3.55, 3.31]}, {"from_charge": "0", "to_charge": "+1", "above_valence_edge_in_hse06_ev": {"mean": 1.05, "standard_deviation": 0.58, "sites": 6}, "below_conduction_edge_in_hse06_ev": {"mean": 4.17, "standard_deviation": 0.61, "sites": 6}, "above_valence_edge_by_site_in_hse06_ev": [0.47, 1.3, 1.36, 0.23, 1.72, 1.25]}, {"from_charge": "0", "to_charge": "−1", "above_valence_edge_in_hse06_ev": {"mean": 5.22, "standard_deviation": 0.53, "sites": 6}, "below_conduction_edge_in_hse06_ev": {"mean": 0.01, "standard_deviation": 0.56, "sites": 6}, "above_valence_edge_by_site_in_hse06_ev": [4.86, 5.16, 5.34, 4.42, 5.95, 5.56], "notes_on_hse06": ["At 3 of the 6 sites it lies within the conduction band."]}, {"from_charge": "−1", "to_charge": "0", "above_valence_edge_in_hse06_ev": {"mean": 2.99, "standard_deviation": 0.52, "sites": 6}, "below_conduction_edge_in_hse06_ev": {"mean": 2.23, "standard_deviation": 0.52, "sites": 6}, "above_valence_edge_by_site_in_hse06_ev": [2.84, 3.24, 3.5, 2.48, 3.57, 2.34]}, {"from_charge": "−1", "to_charge": "−2", "above_valence_edge_in_hse06_ev": {"mean": 6.44, "sites": 1}, "below_conduction_edge_in_hse06_ev": {"mean": -1.28, "sites": 1}, "above_valence_edge_by_site_in_hse06_ev": [null, null, null, null, null, 6.44], "notes_on_hse06": ["At 5 of the 6 sites there is no value, as a carrier lay away from the defect, the orbital nearest the gap wasn't the defect's, the changed state wasn't found on it, or a calculation failed. The mean leaves such sites out.", "At 1 of the 6 sites it lies within the conduction band."]}, {"from_charge": "−2", "to_charge": "−1", "above_valence_edge_in_hse06_ev": {"mean": 4.23, "standard_deviation": 0.77, "sites": 6}, "below_conduction_edge_in_hse06_ev": {"mean": 0.99, "standard_deviation": 0.85, "sites": 6}, "above_valence_edge_by_site_in_hse06_ev": [2.91, 4.53, 4.12, 5.11, 3.97, 4.75]}], "u_by_charge_in_hse06_ev": {"+1": {"mean": 1.48, "standard_deviation": 0.13, "sites": 6}, "0": {"mean": 1.66, "standard_deviation": 0.3, "sites": 6}, "−1": {"mean": 1.7, "standard_deviation": 0.53, "sites": 6}}, "states_in_hse06": [{"charge": "+2", "sites_by_where_its_carriers_lie": {"on or beside the defect": 6}, "sites_where_it_is_the_lowest_of_the_charges_tried_somewhere_in_the_gap": 6, "sites_by_unpaired_electrons": {"2": 6}, "sites_by_element_with_most_spin": {"Ru": 6}, "spin_on_the_added_Ru_where_the_state_has_unpaired_electrons": {"mean": 1.13, "standard_deviation": 0.04, "sites": 6}, "bonds_of_the_added_Ru": {"O": {"mean_number": 4.8, "mean_length_angstrom": 1.85}}, "formation_energy_in_r2scan_ev": {"mean": 1.92, "standard_deviation": 0.51, "sites": 6}}, {"charge": "+1", "sites_by_where_its_carriers_lie": {"on or beside the defect": 6}, "sites_where_it_is_the_lowest_of_the_charges_tried_somewhere_in_the_gap": 6, "sites_by_unpaired_electrons": {"1": 5, "3": 1}, "sites_by_element_with_most_spin": {"Ru": 6}, "spin_on_the_added_Ru_where_the_state_has_unpaired_electrons": {"mean": 0.85, "standard_deviation": 0.54, "sites": 6}, "bonds_of_the_added_Ru": {"O": {"mean_number": 5.0, "mean_length_angstrom": 1.9}}, "formation_energy_in_r2scan_ev": {"mean": 2.23, "standard_deviation": 0.45, "sites": 6}}, {"charge": "0", "sites_by_where_its_carriers_lie": {"on or beside the defect": 6}, "sites_where_it_is_the_lowest_of_the_charges_tried_somewhere_in_the_gap": 6, "sites_by_unpaired_electrons": {"4": 2, "2": 2, "0": 2}, "sites_by_element_with_most_spin": {"Ru": 4}, "spin_on_the_added_Ru_where_the_state_has_unpaired_electrons": {"mean": 2.18, "standard_deviation": 0.82, "sites": 4}, "bonds_of_the_added_Ru": {"O": {"mean_number": 5.0, "mean_length_angstrom": 1.97}}, "formation_energy_in_r2scan_ev": {"mean": 3.88, "standard_deviation": 0.28, "sites": 6}}, {"charge": "−1", "sites_by_where_its_carriers_lie": {"on or beside the defect": 6}, "sites_where_it_is_the_lowest_of_the_charges_tried_somewhere_in_the_gap": 6, "sites_by_unpaired_electrons": {"3": 3, "1": 3}, "sites_by_element_with_most_spin": {"Ru": 6}, "spin_on_the_added_Ru_where_the_state_has_unpaired_electrons": {"mean": 1.59, "standard_deviation": 0.87, "sites": 6}, "bonds_of_the_added_Ru": {"O": {"mean_number": 4.8, "mean_length_angstrom": 2.01}}, "formation_energy_in_r2scan_ev": {"mean": 7.11, "standard_deviation": 0.21, "sites": 6}}, {"charge": "−2", "sites_by_where_its_carriers_lie": {"on or beside the defect": 6}, "sites_where_it_is_the_lowest_of_the_charges_tried_somewhere_in_the_gap": 1, "sites_by_unpaired_electrons": {"0": 4, "2": 2}, "sites_by_element_with_most_spin": {"Ru": 2}, "spin_on_the_added_Ru_where_the_state_has_unpaired_electrons": {"mean": 1.73, "standard_deviation": 0.0, "sites": 2}, "bonds_of_the_added_Ru": {"O": {"mean_number": 4.5, "mean_length_angstrom": 2.03}, "Ge": {"mean_number": 0.5, "mean_length_angstrom": 2.38}}, "formation_energy_in_r2scan_ev": {"mean": 11.62, "standard_deviation": 0.33, "sites": 6}}], "film": {"cells": 6, "atoms_in_a_cell": {"Ge": 36, "O": 72}, "atoms_of_all_its_cells_by_number_of_bonds_in_r2scan": {"Ge": {"4": 215, "5": 1}, "O": {"2": 431, "3": 1}}, "density_in_r2scan_rvv10_g_per_cm3": 3.62, "static_dielectric_constant_in_r2scan": 5.36, "electronic_dielectric_constant_in_r2scan": 2.6, "gap_in_hse06_ev": 5.22, "gap_in_r2scan_ev": 3.94, "cells_found_to_trap_one_hole_stably_with_nothing_added_in_hse06": "6 of 6", "level_of_that_hole_above_valence_edge_in_hse06_ev": {"mean": 0.5, "standard_deviation": 0.11, "sites": 6}, "cells_found_to_trap_one_electron_stably_with_nothing_added_in_hse06": "1 of 6"}, "run_times": ["a batch of r²SCAN relaxations in our DFT code, 149 runs (108 atoms): 17 to 1,171 s each on 16 vCPUs (AMD EPYC, Intel Xeon).", "a batch of r²SCAN single points in our DFT code, 6 runs (108 atoms): 11 to 20 s each on 16 vCPUs (AMD EPYC).", "a batch of HSE06 relaxations in our DFT code, 52 runs (108 atoms): 93 to 4,275 s each on 16 vCPUs (AMD EPYC, Intel Xeon).", "a batch of HSE06 single points in our DFT code, 12 runs (108 atoms): 38 to 2,770 s each on 16 vCPUs (AMD EPYC)."]}